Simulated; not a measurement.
{"formula": "(BBrCl2)(BCl3)", "space_group": "Pm", "property": "band gap", "method": {"name": "HSE06, without phonons or spin–orbit coupling, but for the values that name the coupling", "program": "dft", "known_error": "In our tests on crystals of molecules or rare-gas atoms, HSE06's gap was 2 to 4.6 eV narrower than our G₀W₀'s and 3.8 narrower than one measured band gap, though 0.3 above one edge of absorption."}, "notes": ["HSE06's band edges were sought on its k-mesh, at points where the ground state's bands lie at or near their edges, and where its own levels pointed to a narrower gap. So a place that symmetry doesn't fix is usually taken from those bands, and is only rough.", "Coordinates of k are in the reciprocal axes of the conventional cell."], "values": {"band_gap_eV": 5.37, "gap_type": "indirect", "valence_top_at": "near k = (0.28, 0.5, 0.28)", "conduction_bottom_at": "Γ", "least_direct_gap_eV": 5.73, "least_direct_gap_at": "near k = (0.16, 0.25, 0.28)", "band_gap_with_spin_orbit_eV": 5.35}, "structure": {"cell": {"a": 6.066, "b": 6.432, "c": 6.082, "beta": 119.51}, "sites": [["B", "1a", 0, 0, 0], ["B", "1b", 0.3353, 0.5, 0.6761], ["Br", "1a", 0.319, 0, 0.302], ["Cl", "1a", -0.0111, 0, 0.7088], ["Cl", "1a", 0.7227, 0, 0.0177], ["Cl", "1b", 0.0415, 0.5, 0.4018], ["Cl", "1b", 0.3526, 0.5, 0.9704], ["Cl", "1b", 0.6127, 0.5, 0.6572]], "relaxed_in": "r²SCAN+rVV10", "starting_structure": "a calculated one from the Open Quantum Materials Database"}, "ground_state": {"method": "r²SCAN+rVV10", "program": "dft", "energy_above_hull_meV_per_atom": 2, "band_gap_eV": 4.5, "magnetic_order": "none"}, "notes_on_the_results": {"notes": ["The gap with spin–orbit coupling is HSE06's, less the 0.02 eV that the coupling takes from the gap in r²SCAN on this structure."]}, "run_times": {"this_property": ["HSE06 single point with band energies (8 atoms, 3×3×3 k-mesh, bands at 10 k-points): 14 s on 16 vCPUs (Intel Xeon).", "r²SCAN single point, 2 runs (8 atoms): 10 s (48 k-points) and 33 s (180 k-points) on 4 vCPUs (Intel Xeon).", "r²SCAN single point with band energies, 2 runs (8 atoms, 48 k-points): 16 s (bands at 49 k-points) and 36 s (bands at 124 k-points) on 4 vCPUs (Intel Xeon).", "r²SCAN+SOC single point with band energies (8 atoms, 48 k-points, with a search for the band edges over many further k-points): 23 s on 16 vCPUs (Intel Xeon).", "Together these used 16 vCPU-minutes.", "Of these, the runs added for a study of the band edges with spin–orbit coupling (methods run: r²SCAN, r²SCAN+SOC) used 12 vCPU-minutes.", "A calculation may also rest on runs that weren't added for it."]}}